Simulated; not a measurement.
{"formula": "AgCrP2Se6", "space_group": "C2", "property": "infrared spectrum", "method": {"name": "r²SCAN+rVV10, from the harmonic vibrations at Γ and the Born charges, with those charges from Berry phases, and with the electronic permittivity in PBEsol+U (U = 2.8 eV on Cr)", "program": "dft", "known_error": "In our tests of r²SCAN on 200 measured infrared and Raman lines of 41 crystals, half of the frequencies were within 1.6% and nine in ten within 7%, soft ones worst, but no intensity was compared with a measurement; none of those tests was on a magnet."}, "notes": ["By symmetry, the optical modes are 13A + 14B, seen in both Raman and infrared spectra.", "Only a few kinds of bond are examined in naming a mode's motion, so it may also stretch others.", "The lines are at their harmonic, transverse frequencies. Stability away from Γ wasn't calculated. Intensities are areas, averaged over directions and for a mole of the formula as it's written. A relative one has the largest as 100. Brackets give the direction of the field that is absorbed. Only the main shares of the kinetic energy are given.", "The remaining notes are on the crystal's structure and ground state.", "Without a U, the gap in r²SCAN+rVV10 of a compound with moments on an open d shell can be several times too narrow.", "r²SCAN+rVV10 can choose the wrong magnetic order, or give one to a crystal that really has none."], "caution": "Some of these results are doubtful; see the notes after them.", "structure": {"cell": {"a": 6.32, "b": 10.955, "c": 7.023, "beta": 106.64}, "sites": [["Ag", "2a", 0, 0, 0], ["Cr", "2a", 0, 0.6656, 0], ["P", "4c", 0.0521, 0.3329, 0.1639], ["Se", "4c", 0.2192, 0.5093, 0.2534], ["Se", "4c", 0.2257, 0.6744, 0.7499], ["Se", "4c", 0.2442, 0.8143, 0.2503]], "relaxed_in": "r²SCAN+rVV10", "starting_structure": "a calculated one from the Materials Project"}, "values": {"infrared_active_lines": 27, "strongest_line_cm-1": 428, "its_intensity_km_per_mol": 421, "total_intensity_km_per_mol": 1339, "highest_polar_longitudinal_frequency_cm-1": 495, "lines": [{"frequency_cm-1": 43, "symmetry": "B (⊥ b)", "relative_intensity": 0, "raman_active": true, "kinetic_energy": "Ag 64%, Se 29%"}, {"frequency_cm-1": 52, "symmetry": "B (⊥ b)", "relative_intensity": 4, "raman_active": true, "kinetic_energy": "Ag 71%, Se 23%"}, {"frequency_cm-1": 54, "symmetry": "A (∥ b)", "relative_intensity": 4, "raman_active": true, "kinetic_energy": "Ag 71%, Se 24%"}, {"frequency_cm-1": 80, "symmetry": "B (⊥ b)", "relative_intensity": 0, "raman_active": true, "kinetic_energy": "Se 93%"}, {"frequency_cm-1": 80, "symmetry": "A (∥ b)", "relative_intensity": 0, "raman_active": true, "kinetic_energy": "Se 94%"}, {"frequency_cm-1": 105, "symmetry": "B (⊥ b)", "relative_intensity": 0, "raman_active": true, "kinetic_energy": "Se 74%, Ag 19%", "motion": "turns P₂Se₆ groups"}, {"frequency_cm-1": 121, "symmetry": "A (∥ b)", "relative_intensity": 3, "raman_active": true, "kinetic_energy": "Se 97%", "motion": "bends P₂Se₆ groups"}, {"frequency_cm-1": 121, "symmetry": "B (⊥ b)", "relative_intensity": 8, "raman_active": true, "kinetic_energy": "Se 89%", "motion": "bends P₂Se₆ groups"}, {"frequency_cm-1": 126, "symmetry": "A (∥ b)", "relative_intensity": 7, "raman_active": true, "kinetic_energy": "Se 93%", "motion": "bends P₂Se₆ groups"}, {"frequency_cm-1": 133, "symmetry": "B (⊥ b)", "relative_intensity": 0, "raman_active": true, "kinetic_energy": "Se 91%", "motion": "bends P₂Se₆ groups"}, {"frequency_cm-1": 134, "symmetry": "A (∥ b)", "relative_intensity": 0, "raman_active": true, "kinetic_energy": "Se 90%", "motion": "bends P₂Se₆ groups"}, {"frequency_cm-1": 141, "symmetry": "B (⊥ b)", "relative_intensity": 0, "raman_active": true, "kinetic_energy": "Se 60%, P 27%", "motion": "bends P₂Se₆ groups"}, {"frequency_cm-1": 145, "symmetry": "B (⊥ b)", "relative_intensity": 5, "raman_active": true, "kinetic_energy": "Se 86%", "motion": "bends P₂Se₆ groups"}, {"frequency_cm-1": 147, "symmetry": "A (∥ b)", "relative_intensity": 4, "raman_active": true, "kinetic_energy": "Se 87%", "motion": "bends P₂Se₆ groups"}, {"frequency_cm-1": 158, "symmetry": "A (∥ b)", "relative_intensity": 0, "raman_active": true, "kinetic_energy": "Se 99%", "motion": "bends P₂Se₆ groups"}, {"frequency_cm-1": 167, "symmetry": "B (⊥ b)", "relative_intensity": 0, "raman_active": true, "kinetic_energy": "Se 94%", "motion": "bends P₂Se₆ groups"}, {"frequency_cm-1": 168, "symmetry": "A (∥ b)", "relative_intensity": 0, "raman_active": true, "kinetic_energy": "Se 94%", "motion": "bends P₂Se₆ groups"}, {"frequency_cm-1": 207, "symmetry": "A (∥ b)", "relative_intensity": 0, "raman_active": true, "kinetic_energy": "Se 98%"}, {"frequency_cm-1": 235, "symmetry": "A (∥ b)", "relative_intensity": 32, "raman_active": true, "kinetic_energy": "Cr 79%, Se 20%", "motion": "stretches Cr–Se"}, {"frequency_cm-1": 235, "symmetry": "B (⊥ b)", "relative_intensity": 32, "raman_active": true, "kinetic_energy": "Cr 80%, Se 20%", "motion": "stretches Cr–Se"}, {"frequency_cm-1": 255, "symmetry": "B (⊥ b)", "relative_intensity": 3, "raman_active": true, "kinetic_energy": "Cr 50%, Se 38%", "motion": "stretches Cr–Se"}, {"frequency_cm-1": 313, "symmetry": "B (⊥ b)", "relative_intensity": 7, "raman_active": true, "kinetic_energy": "P 46%, Se 30%, Cr 24%", "motion": "stretches P–Se symmetrically"}, {"frequency_cm-1": 428, "symmetry": "B (⊥ b)", "relative_intensity": 100, "raman_active": true, "kinetic_energy": "P 81%, Se 19%", "motion": "stretches P–Se antisymmetrically"}, {"frequency_cm-1": 430, "symmetry": "A (∥ b)", "relative_intensity": 91, "raman_active": true, "kinetic_energy": "P 80%, Se 19%", "motion": "stretches P–Se antisymmetrically"}, {"frequency_cm-1": 432, "symmetry": "A (∥ b)", "relative_intensity": 11, "raman_active": true, "kinetic_energy": "P 85%", "motion": "stretches P–Se antisymmetrically"}, {"frequency_cm-1": 432, "symmetry": "B (⊥ b)", "relative_intensity": 3, "raman_active": true, "kinetic_energy": "P 85%", "motion": "stretches P–Se antisymmetrically"}, {"frequency_cm-1": 495, "symmetry": "A (∥ b)", "relative_intensity": 0, "raman_active": true, "kinetic_energy": "P 97%"}]}, "ground_state": {"method": "r²SCAN+rVV10", "program": "dft", "energy_above_hull_meV_per_atom": 0, "magnetic_order": "ferromagnetic", "kind_of_order_is_decided_in_this_method": false}, "notes_on_the_results": {"notes": ["HSE06 gave no electronic permittivity. The response to a field didn't converge with the k-points of our usual mesh, and no finer one was run. So PBEsol stood in for HSE06, with a U of 2.8 eV on Cr. In our tests PBEsol+U's value was 8 to 34% above HSE06's in seven magnets, and 81% in one with a narrow gap, so it doesn't compare well with another crystal's in HSE06.", "The second strongest line, at 430 cm⁻¹, is 91% as strong as the strongest, so a small error could make them change places.", "The Born charges, as means over directions and each element's atoms, are 1.37 for Ag, 1.48 for Cr, 1.72 for P and −1.05 for Se. A line's dipole needn't follow from the mean Born charges, since their principal values run from 0.70 to 1.71 for Ag, from 1.04 to 1.72 for Cr, from 0.30 to 2.45 for P and from −1.75 to −0.26 for Se.", "The remaining notes are on the crystal's structure and ground state.", "The magnetic order is undecided, since the lowest states are too close to rank with confidence.", "The gap depends on the order: in r²SCAN+rVV10 and on the same k-points, another state, with opposed spins and no net moment, has a gap that is 0.11 eV wider."]}, "run_times": {"this_property": ["r²SCAN+rVV10 finite-difference Γ-point phonons with their ground state (10 atoms, 100 k-points, spin-polarised): 3.5 min on 16 vCPUs (AMD EPYC).", "r²SCAN+rVV10 single point with Berry-phase polarisation, 31 runs (10 atoms, 6×6×6 k-mesh, spin-polarised): 16 to 96 s each on 16 vCPUs, summing to 22 min.", "HSE06 single point (10 atoms, 40 k-points, spin-polarised): 89 s on 16 vCPUs (Intel Xeon).", "HSE06 DFPT permittivity and Born charges with their ground state (10 atoms, 40 k-points, spin-polarised): 2.7 h on 32 vCPUs (Intel Xeon).", "PBEsol+U single point, 2 runs (10 atoms, spin-polarised): 17 s (45 k-points) and 60 s (180 k-points) on 4 vCPUs.", "PBEsol+U single point with band energies, 3 runs (10 atoms, 180 k-points, spin-polarised): from 9 s (bands at 17 k-points) to 24 s (bands at 198 k-points) on 16 vCPUs (AMD EPYC), summing to 52 s.", "PBEsol+U DFPT permittivity and Born charges with their ground state (10 atoms, 180 k-points, further k-points of its own for the field's response, spin-polarised): 5.3 min on 16 vCPUs (Intel Xeon).", "Together these used 96 vCPU-hours."]}}